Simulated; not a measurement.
{"formula": "CaAg2GeS4", "space_group": "I222", "property": "second-order optical susceptibility", "method": {"name": "r²SCAN perturbation theory to third order, for the electrons at low frequency with the ions held", "program": "The DFT code, with our own scripts for the figures over directions", "known_error": "In our tests on CdTe, ZnGeP₂, GaAs and ZnO, whose gaps in r²SCAN are under 1.5 eV, the largest entries were 1.2, 1.2, 1.35 and 3.2 times those measured with infrared light (ZnO's by Zu et al., arXiv:2304.14532), and a smaller entry was far rougher."}, "notes": ["The response has local fields but no excitons, and keeps r²SCAN's own gap, which is about 0.7 eV on its k-mesh, though a mesh can miss the band edges.", "d is half of χ⁽²⁾, in Voigt's notation with x, y and z along a, b and c. Symmetry, and Kleinman's at low frequency, gives the entries that aren't listed, and all change sign in the inverted crystal.", "A powder's d is Kurtz and Perry's root mean square over orientations, which ignores phase matching. The largest d is a size, without its sign.", "A direction in square brackets is a lattice vector's.", "The remaining notes are on the crystal's structure and ground state.", "r²SCAN puts Cu's and Ag's filled d levels too high, so such a compound's gap is typically 0.6 to 1.1 eV too narrow, and can close."], "structure": {"cell": {"a": 6.842, "b": 7.147, "c": 7.164}, "sites": [["Ag", "4g", 0, 0.2914, 0], ["Ca", "2b", 0.5, 0, 0], ["Ge", "2c", 0, 0, 0.5], ["S", "8k", 0.1866, 0.1817, 0.3225]], "relaxed_in": "r²SCAN", "starting_structure": "a calculated one, made by putting other elements into a structure from the Materials Project or the Crystallography Open Database and relaxing it with the learned potential PET-OMat"}, "values": {"powder_d_pm_per_V": 5.04, "largest_d_with_pump_and_harmonic_polarised_alike_pm_per_V": 6.89, "light_polarised_for_that_d": "along [111]", "d_pm_per_V": {"d14": -5.97}, "refractive_indices_for_light_polarised": {"along a": 2.61, "along b": 2.342, "along c": 2.553}, "miller_ratio_pm_per_V": 0.034}, "ground_state": {"method": "r²SCAN", "program": "dft", "energy_above_hull_meV_per_atom": 33, "magnetic_order": "none"}, "notes_on_the_results": {"notes": ["Miller's ratio is the powder's d over the cube of the mean linear susceptibility. The run bounds its own numerical error at 0.01 pm/V in an entry of d."]}, "run_times": {"this_property": ["r²SCAN DFPT Raman tensors and χ⁽²⁾ with their ground state (8 atoms, 4×4×4 k-mesh, 8×8×8 k-mesh for the density and further k-points of its own for the field's response): 3.1 min on 16 vCPUs (AMD EPYC)."]}}